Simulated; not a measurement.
{"material": "amorphous Ge₄₁S₂₂Te₁₉Se₁₈", "family": "selector and phase-change alloys", "design": {"base": "Ge", "second": "Te", "second_percent": 19, "third": "S", "third_percent": 22, "fourth": "Se", "fourth_percent": 18}, "nominal_atomic_percent": {"Ge": 41.0, "S": 22.0, "Se": 18.0, "Te": 19.0}, "method": "One cell of this glass, which learned potentials quenched from the melt and DFT then relaxed. One cell's values scatter about the glass's. The melts were cooled under a load, which was chosen to bring six trial glasses near their measured densities. So fast a quench leaves more disorder than a real glass has, and the composition may really crystallise or unmix. VASP then calculated the cells in r²SCAN+rVV10 at one k-point, without spin. A cell counts as relaxed if no force is over 0.15 eV/Å. A learned potential proposes how the ions follow a strain or a field, and directions in which it slides are pinned. That can leave one cell's modulus a fifth too high. The moduli are Voigt's averages, an upper bound. Neighbours are counted within 0.4 Å of the sum of their covalent radii but not across four-membered rings, and their means are over the atoms. The mean bond length averages each kind of bond's median. The formation energy is from the elements' crystals and molecules, whose runs had their own cutoff and k-meshes, with no correction. The electrons' responses are plain r²SCAN's. The spectrum is of independent electrons on a finer mesh, with the empty bands raised by HSE06's shift. Tauc's line is fitted where α is 100,000 to 400,000 per cm. The index is at 1550 nm, from that spectrum alone. The index leaves out the defects' absorption, below the Tauc gap or under 0.25 eV in r²SCAN. A nearly gapless cell's index can be a fifth from the others'.", "check_against_measurements": {"summary": "Against measurements on chalcogenide films and glasses, this method's mean error, and its root-mean-square error in a change, were: density 3% low and 4% (32 cases, and 1 with no value); Young's modulus 14% low and 20% (32 cases); index 7% high and 11% (18 cases); dielectric constant κ 4% high and 24% (8 cases, and 2 with no value); Tauc gap 22% low and 29% (27 cases). Over amorphous materials of all sorts, they were 1% high and 2% for 50 bond lengths, and 1% high and 13% for 53 coordination numbers. Between like materials the Tauc gap did no better than predicting no change. There were too few cases to judge dielectric constant κ. No formation energy or thermal conductivity was compared.", "properties": {"density": {"bar": "met", "least_change_taken_as_resolved": "10%"}, "Young's modulus": {"bar": "missed, with an error in a change of 20%, against a bar of 13% and 44% for predicting no change", "least_change_taken_as_resolved": "22%"}, "refractive index": {"bar": "missed, with an error in a change of 11%, against a bar of 3.5% and 22% for predicting no change", "least_change_taken_as_resolved": "13%"}, "mean bond length": {"bar": "missed, with an error in a change of 2.7% among films, against a bar of 2% and 22% for predicting no change", "least_change_taken_as_resolved": "4%"}, "mean coordination number": {"bar": "missed, with an error in a change of 13% (15% among films), against a bar of 10% and 69% for predicting no change", "least_change_taken_as_resolved": "17%"}}, "failed": {"Tauc gap, between like materials": "an error in a change of 29%, against a bar of 9% and 24% for predicting no change"}}, "atoms_in_the_cell": {"Ge": 41, "S": 22, "Se": 18, "Te": 19}, "density_g_per_cm3": 4.355, "youngs_modulus_gpa": 24.006, "mean_coordination": 2.86, "mean_bond_length_angstrom": 2.455, "formation_energy_ev_per_atom": -0.135, "bulk_modulus_gpa": 17.27, "shear_modulus_gpa": 9.464, "failures": [], "structure_from_the_learned_potential": {"cubic_cell_side_angstrom": 14.167, "positions_angstrom": {"Ge": [[5.322, 13.117, 0.724], [2.914, 9.401, 8.347], [4.684, 4.943, 4.108], [14.094, 5.435, 1.148], [2.751, 6.962, 7.568], [3.428, 6.282, 12.485], [10.35, 0.192, 2.282], [11.648, 4.042, 3.114], [1.482, 7.44, 0.969], [9.772, 5.704, 2.422], [9.208, 8.857, 13.837], [13.214, 5.848, 7.321], [4.341, 12.648, 6.624], [10.458, 1.032, 10.826], [2.615, 4.659, 8.737], [7.644, 13.725, 8.653], [2.061, 13.791, 0.882], [7.006, 5.468, 13.643], [11.672, 13.461, 5.229], [8.275, 1.677, 13.796], [6.042, 4.595, 7.397], [13.51, 8.895, 5.457], [7.81, 12.051, 5.646], [13.447, 2.825, 10.016], [9.282, 14.012, 5.568], [12.213, 1.99, 13.906], [0.986, 14.027, 4.355], [13.739, 4.947, 11.578], [9.03, 6.196, 8.421], [0.319, 11.261, 5.984], [12.395, 8.374, 1.699], [6.332, 10.047, 2.898], [13.22, 0.101, 12.508], [6.544, 10.86, 13.385], [9.096, 5.052, 4.849], [13.397, 8.825, 9.155], [3.314, 10.463, 12.426], [4.672, 5.759, 0.472], [4.549, 2.262, 0.01], [10.354, 7.669, 10.716], [4.258, 2.037, 6.033]], "S": [[13.849, 4.603, 3.194], [4.965, 9.362, 13.678], [5.872, 0.999, 1.399], [8.936, 6.799, 6.294], [12.03, 1.815, 2.012], [9.728, 6.969, 12.732], [2.993, 3.676, 5.088], [8.563, 1.083, 7.285], [4.442, 3.23, 8.296], [0.614, 11.975, 3.742], [8.355, 10.292, 12.293], [5.823, 13.037, 5.012], [12.163, 8.494, 7.32], [3.503, 12.211, 1.609], [0.351, 9.042, 2.021], [12.309, 6.528, 0.393], [9.743, 13.994, 0.243], [10.954, 5.824, 9.561], [11.459, 13.324, 11.51], [7.098, 11.774, 1.279], [12.255, 11.818, 6.532], [11.403, 12.633, 3.141]], "Se": [[8.318, 10.213, 4.311], [11.992, 9.35, 10.981], [1.759, 1.231, 2.584], [7.704, 4.364, 9.071], [8.622, 1.04, 3.621], [14.153, 3.463, 13.838], [3.525, 3.865, 1.424], [8.435, 8.232, 9.45], [0.334, 6.739, 9.366], [2.92, 0.847, 13.198], [11.386, 2.068, 8.94], [0.483, 0.848, 10.766], [3.808, 10.348, 6.329], [13.297, 1.056, 5.234], [8.159, 0.46, 10.826], [2.397, 14.128, 6.39], [10.423, 2.856, 12.538], [5.502, 12.804, 12.53]], "Te": [[0.932, 10.766, 9.409], [4.999, 13.675, 8.925], [5.186, 6.847, 10.65], [3.694, 7.449, 2.258], [5.214, 6.885, 6.447], [4.78, 9.6, 10.2], [11.424, 7.97, 4.037], [1.044, 6.756, 5.524], [7.97, 3.838, 1.451], [11.226, 10.28, 0.394], [6.896, 3.444, 5.206], [7.623, 8.016, 1.549], [0.572, 3.279, 7.734], [0.059, 12.432, 14.045], [11.099, 3.566, 5.639], [2.22, 4.176, 11.372], [8.273, 11.31, 8.089], [1.582, 8.179, 12.582], [5.844, 3.359, 12.238]]}}, "structure_relaxed_by_dft": {"cubic_cell_side_angstrom": 14.213, "positions_angstrom": {"Ge": [[5.189, 13.141, 0.737], [2.636, 9.641, 8.351], [4.875, 5.106, 4.228], [14.147, 5.491, 1.179], [2.687, 7.089, 7.911], [3.425, 6.243, 12.427], [10.659, 0.401, 2.374], [11.829, 3.877, 3.16], [1.481, 7.454, 1.069], [10.035, 5.62, 2.368], [9.237, 8.887, 13.914], [13.363, 5.908, 7.442], [4.388, 12.659, 6.516], [10.361, 0.997, 10.698], [2.884, 4.564, 8.737], [7.609, 13.573, 8.569], [1.934, 13.852, 0.921], [7.021, 5.478, 13.652], [11.706, 13.443, 5.287], [8.318, 1.764, 13.648], [6.166, 4.481, 7.394], [13.622, 8.917, 5.541], [7.892, 12.043, 5.48], [13.46, 2.775, 10.07], [9.318, 14.048, 5.518], [11.778, 2.325, 14.095], [1.017, 14.059, 4.465], [13.783, 4.844, 11.702], [9.113, 6.167, 8.471], [0.182, 11.314, 6.1], [12.458, 8.471, 1.747], [6.361, 10.038, 2.875], [13.111, 0.506, 12.652], [6.489, 10.879, 13.412], [9.267, 5.05, 4.858], [13.412, 8.993, 9.242], [3.246, 10.518, 12.581], [4.654, 5.707, 0.391], [4.496, 2.209, 0.01], [10.396, 7.672, 10.792], [4.376, 2.049, 5.794]], "S": [[13.962, 4.723, 3.249], [4.941, 9.354, 13.754], [5.716, 0.947, 1.463], [9.111, 6.778, 6.342], [12.452, 1.773, 2.41], [9.745, 6.983, 12.816], [3.119, 3.801, 5.038], [8.477, 0.974, 7.267], [4.671, 2.948, 8.154], [0.66, 12.001, 3.858], [8.347, 10.324, 12.376], [5.88, 12.996, 4.871], [12.229, 8.58, 7.395], [3.364, 12.2, 1.59], [0.376, 9.158, 2.018], [12.349, 6.623, 0.444], [10.211, 0.246, 0.235], [11.037, 5.841, 9.645], [11.506, 13.502, 11.558], [7.021, 11.843, 1.227], [12.056, 11.653, 6.463], [11.489, 12.725, 3.161]], "Se": [[8.471, 10.265, 4.083], [11.972, 9.388, 11.094], [1.797, 1.223, 2.69], [7.804, 4.31, 9.109], [8.729, 1.052, 3.549], [0.073, 3.626, 13.934], [3.509, 3.845, 1.378], [8.462, 8.186, 9.52], [0.393, 6.938, 9.472], [2.833, 0.817, 13.262], [11.461, 1.997, 8.849], [0.453, 0.851, 10.808], [3.578, 10.468, 6.273], [13.435, 0.861, 5.675], [8.146, 0.059, 10.741], [2.548, 0.069, 6.407], [9.968, 2.915, 12.068], [5.37, 12.813, 12.568]], "Te": [[0.731, 11.076, 9.537], [4.99, 13.496, 8.898], [5.084, 7.025, 10.557], [3.742, 7.337, 2.3], [5.279, 6.776, 6.578], [4.618, 9.778, 10.175], [11.518, 7.99, 4.076], [1.144, 6.861, 5.673], [8.136, 3.831, 1.338], [11.208, 10.362, 0.448], [7.081, 3.432, 5.177], [7.656, 7.958, 1.523], [0.614, 3.395, 7.829], [14.125, 12.668, 14.048], [11.229, 3.514, 5.688], [2.241, 4.11, 11.358], [8.193, 11.175, 7.884], [1.586, 8.109, 12.696], [5.864, 3.307, 12.301]]}}, "run_times": ["melt and quench on a learned NEP in LAMMPS, and an anneal on PET-MAD-S 1.6, 6 runs (100 atoms): 978 to 1,105 s each on 4 vCPUs (AMD EPYC).", "r²SCAN+rVV10 relaxation in VASP, 6 runs (100 atoms): 459 to 1,159 s each on 16 vCPUs (AMD EPYC).", "r²SCAN response to a field in VASP, 4 runs (100 atoms): 1,639 to 3,666 s each on 16 vCPUs (AMD EPYC, Intel Xeon).", "r²SCAN+rVV10 force constants in VASP, 4 runs (100 atoms): 512 to 588 s each on 16 vCPUs (Intel Xeon).", "r²SCAN+rVV10 elastic constants in VASP, 6 runs (100 atoms): 973 to 1,405 s each on 16 vCPUs (AMD EPYC).", "HSE06 levels in VASP, 4 runs (100 atoms): 143 to 202 s each on 16 vCPUs (AMD EPYC, Intel Xeon).", "r²SCAN optical spectrum in VASP, 4 runs (100 atoms): 581 to 1,052 s each on 16 vCPUs (AMD EPYC)."]}